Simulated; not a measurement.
{"formula": "Rb6RhF12", "space_group": "P-1", "property": "relaxed structure and formation energy", "method": {"name": "r²SCAN", "program": "dft", "known_error": "On oxides and halides in our tests, it missed measured formation enthalpies by 0.07 eV per atom and volumes by 1% on average. Its competing phases and elements may have used any of our builds. Put on one zero, their energies agreed within 0.13 meV per atom in nine of ten, but about one magnetic run in fifty ended in another state."}, "notes": ["A learned potential took the relaxation's first steps, and DFT finished it. No distortion of lower symmetry was looked for, except any that an order of spins or orbitals brings, so the crystal may be unstable against one.", "The hull is built from a list of measured and predicted phases of these elements, in the same method. Most of those were relaxed by a learned potential and then loosely by DFT, which in a few left the potential's cell as it was.", "In our tests the cohesive energies of 22 transition metals missed by 0.4 eV per atom on average, and a compound carries its elements' errors in proportion.", "A label such as Rb1 counts that element's sites, in the structure's order.", "The formation energy is relative to bcc Rb, fcc Rh and F₂ molecules.", "Our list of phases has no other structure of this formula, so none was compared.", "The calculation leaves out spin–orbit coupling, which is strong on Rh, and can change or remove the moments, and with them the order and any gap.", "r²SCAN can choose the wrong magnetic order, or give one to a crystal that really has none."], "caution": "Some of these results are doubtful; see the notes after them.", "structure": {"cell": {"a": 5.723, "b": 7.937, "c": 8.522, "alpha": 80.43, "beta": 87.97, "gamma": 70.8}, "sites": [["Rb", "2i", 0.1824, 0.7813, 0.6152], ["Rb", "2i", 0.2437, 0.4831, 0.1466], ["Rb", "2i", 0.426, 0.1808, 0.7517], ["Rh", "1a", 0, 0, 0], ["F", "2i", 0.0529, 0.8669, 0.2193], ["F", "2i", 0.154, 0.1587, 0.0602], ["F", "2i", 0.2548, 0.5027, 0.8361], ["F", "2i", 0.3126, 0.8499, 0.9389], ["F", "2i", 0.3474, 0.0855, 0.4464], ["F", "2i", 0.3605, 0.4657, 0.4697]], "relaxed_in": "r²SCAN", "before_relaxation": {"source": "a calculated one from the Alexandria database", "space_group": "R-3", "cell": {"a": 11.879, "c": 11.2}, "sites": [["Rb", "18f", 0.054, 0.2516, 0.6479], ["Rh", "3a", 0, 0, 0], ["F", "18f", 0.0441, 0.1507, 0.9027], ["F", "18f", 0.0494, 0.241, 0.3994]]}}, "values": {"formation_energy_eV_per_atom": -2.389, "energy_above_hull_meV_per_atom": 26, "cohesive_energy_eV_per_atom": 3.47, "band_gap_eV": 0.66, "gap_is_direct": true, "least_direct_gap_eV": 0.66, "density_g_per_cm3": 3.89, "volume_Å3_per_atom": 18.97, "magnetic_order": "ferrimagnetic", "kind_of_order_is_decided_in_this_method": false, "net_moment_μB_per_formula_unit": 2.0, "dimensions_of_bonding": 3, "is_polar": false, "nearest_neighbours_Å": {"Rh–F": 1.9, "F–F": 1.96, "Rb–F": 2.58}, "neighbours": {"Rb1 and Rb2": "10 F at 2.58 to 3.61 Å [more F from 4.19 Å]", "Rb3": "10 F at 2.63 to 3.19 Å [1 more F at 3.64 Å]", "Rh": "6 F (2 at 1.90, 2 at 1.91 and 2 at 1.97 Å) [RhF₆ octahedron]", "F1, F2 and F4": "1 Rh at 1.90 to 1.97 Å and 5 Rb at 2.88 to 3.39 Å", "F3": "5 Rb at 2.58 to 2.92 Å", "F5": "1 F at 1.97 Å and 6 Rb (5 at 2.87 to 3.20 and 1 at 3.61 Å)", "F6": "1 F at 1.96 Å and 4 Rb at 2.83 to 2.95 Å"}, "shortest_distances_of_other_pairs_Å": {"Rb–Rh": 3.66, "Rb–Rb": 3.68}, "lowest_mixture_of_other_formulas": [{"formula": "Rb2RhF6", "space_group": "P-3m1", "share_of_atoms": 0.474, "formation_energy_eV_per_atom": -2.463, "structure_is_from": "the Materials Project"}, {"formula": "RbF2", "space_group": "I4/mmm", "share_of_atoms": 0.316, "formation_energy_eV_per_atom": -2.038, "structure_is_from": "Alexandria"}, {"formula": "RbF", "space_group": "Fm-3m", "share_of_atoms": 0.21, "formation_energy_eV_per_atom": -2.87, "structure_is_from": "the Materials Project"}], "energy_above_that_mixture_meV_per_atom": 26}, "notes_on_the_results": {"notes": ["The crystal's relaxation moved far from the starting structure.", "The crystal's relaxation began in space group R-3 with 19 atoms in the primitive cell, and didn't keep that symmetry.", "The magnetic order is undecided, since the lowest states are too close to rank with confidence.", "The starting structure's symmetry leaves electrons in a partly filled degenerate level, so strains that split it were tried too, and led to this state.", "Both edges of the gap belong to the minority spin. Its gap is called direct or indirect in the zone of the magnetic cell, which is twice as large as the crystal's primitive cell and folds its bands.", "Without a U, the gap in r²SCAN of a compound with moments on an open d shell can be several times too narrow."]}, "run_times": {"relaxation_and_ground_state": ["The learned potential PET-MAD, first guess at the structure, which DFT may not use (19 atoms): 10 s on 4 vCPUs (AMD EPYC).", "r²SCAN single point (19 atoms, 3×3×3 k-mesh, spin-polarised): 50 s on 4 vCPUs (Intel Xeon).", "r²SCAN single point, 4 runs (spin-polarised): from 27 s (19 atoms, 4×4×4 k-mesh, light settings) to 2.2 min (19 atoms, 250 k-points) on 16 vCPUs (Intel Xeon), summing to 4.8 min.", "r²SCAN relaxation (19 atoms, 100 k-points, spin-polarised, 8 steps): 8.7 min on 16 vCPUs (Intel Xeon).", "r²SCAN single point (19 atoms, 54 k-points, light settings): 12 s on 4 vCPUs (Intel Xeon).", "r²SCAN single point, 14 runs (spin-polarised): from 18 s (19 atoms, 40 k-points, light settings) to 3.9 min (76 atoms, 16 k-points, light settings) on 16 vCPUs (Intel Xeon), summing to 14 min.", "r²SCAN relaxation, 5 runs (spin-polarised): from 42 s (19 atoms, 60 k-points, 2 steps) to 15 min (19 atoms, 120 k-points, 19 steps) on 16 vCPUs (Intel Xeon), summing to 32 min.", "r²SCAN single point, 32 runs (spin-polarised): from 27 s (38 atoms, 8 k-points, light settings) to 4.3 min (19 atoms, 120 k-points) on 4 vCPUs (Intel Xeon), summing to 50 min.", "r²SCAN single point, 4 runs (38 atoms, 60 k-points, spin-polarised): 88 s to 3.2 min each on 16 vCPUs (Intel Xeon), summing to 8.3 min.", "r²SCAN relaxation (38 atoms, 36 k-points, spin-polarised, 2 steps): 64 s on 16 vCPUs (Intel Xeon).", "r²SCAN single point with band energies, 2 runs (38 atoms, 60 k-points, spin-polarised): 2.2 min (bands at 146 k-points) and 3.3 min (bands at 60 k-points) on 16 vCPUs (Intel Xeon).", "Together these used 23 vCPU-hours."]}}